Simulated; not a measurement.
{"formula": "SnF4", "space_group": "Ccce", "property": "band gap", "method": {"name": "HSE06, without phonons or spin–orbit coupling, but for the values that name the coupling", "program": "dft"}, "notes": ["The change that spin–orbit coupling makes to the gap is from HSE06 made self-consistent with it."], "structure": {"origin_choice": 2, "cell": {"a": 4.89, "b": 9.775, "c": 4.853}, "sites": [["Sn", "4a", 0, 0.25, 0.25], ["F", "16i", 0.183, 0.1378, 0.5613]], "relaxed_in": "r²SCAN+rVV10", "starting_structure": "a calculated one from the Open Quantum Materials Database"}, "values": {"band_gap_eV": 5.52, "gap_type": "direct", "valence_top_at": "Γ", "conduction_bottom_at": "Γ", "least_direct_gap_eV": 5.52, "band_gap_with_spin_orbit_eV": 5.52, "least_direct_gap_with_spin_orbit_eV": 5.52}, "ground_state": {"method": "r²SCAN+rVV10", "program": "dft", "energy_above_hull_meV_per_atom": 54, "band_gap_eV": 4.13, "band_gap_with_spin_orbit_eV": 4.13, "magnetic_order": "none"}, "notes_on_the_results": {"notes": ["The remaining notes are on the crystal's structure and ground state.", "The crystal's relaxation began in space group P2/c with 10 atoms in the primitive cell, and ended within 0.03 Å of the higher symmetry of space group Ccce.", "The crystal lies 54 meV per atom above another structure of this formula, a measured one (COD 1528582) in space group I4/mmm."], "on_the_method": {"known_error": "In our tests on ten ionic halides to which it gave 4 to 6 eV, HSE06 was 1.1 to 2.6 eV narrower than the measured band gap."}}, "run_times": {"this_property": ["HSE06 single point with band energies (10 atoms, 48 k-points, bands at 4 k-points): 12 s on 16 vCPUs (Intel Xeon).", "HSE06 single point (10 atoms, 36 k-points): 10 s on 16 vCPUs (Intel Xeon).", "HSE06+SOC single point (10 atoms, 36 k-points): 48 s on 16 vCPUs (Intel Xeon).", "Together these used 19 vCPU-minutes."]}}